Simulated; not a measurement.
{"formula": "AgGa5Se8", "space_group": "P-42m", "property": "Bader charges", "method": {"name": "r²SCAN+rVV10, with Bader's analysis of the density", "program": "our DFT code", "known_error": "In our tests on over 100 crystals, our DFT code's and VASP's mean charges of an element differed by 0.01 e in the median, and by about 0.3 e at most, in perchlorates, where our DFT code's match a calculation with all the electrons."}, "notes": ["Sites are numbered by element in the order of the structure's list, and are given only where an element's atoms differ by 0.05 e or more.", "A Bader charge is not an oxidation state: in a salt it's usually smaller, and in an alloy it also counts how the atoms share the space.", "Our own script averages the atoms' charges, and gives any maximum of the density on a bond between two like atoms of a non-metal or metalloid to those atoms.", "The remaining notes are on the crystal's structure and ground state.", "r²SCAN+rVV10 puts Cu's and Ag's filled d levels too high, so such a compound's gap is typically 0.6 to 1.1 eV too narrow, and can close."], "structure": {"cell": {"a": 5.449, "c": 11.534}, "sites": [["Ag", "1a", 0, 0, 0], ["Ga", "1b", 0.5, 0.5, 0.5], ["Ga", "4m", 0, 0.5, 0.2555], ["Se", "4n", 0.232, 0.232, 0.3896], ["Se", "4n", 0.2718, 0.2718, 0.8649]], "relaxed_in": "r²SCAN+rVV10", "starting_structure": "a calculated one, made by putting other elements into a structure from the Materials Project or the Crystallography Open Database and relaxing it with the learned potential PET-OMat"}, "values": {"mean_charges_e": {"Ag": 0.3, "Ga": 1.06, "Se": -0.7}, "charges_of_unlike_sites_e": {"Se1": -0.73, "Se2": -0.68}, "mean_basin_volumes_Å3": {"Ag": 23.1, "Ga": 14.7, "Se": 30.8}}, "ground_state": {"method": "r²SCAN+rVV10", "program": "our DFT code", "energy_above_hull_meV_per_atom": 6, "magnetic_order": "none"}, "run_times": {"this_property": ["Our DFT code, r²SCAN+rVV10 single point with Bader charges (14 atoms, 128 k-points): 47 s on 4 vCPUs (AMD EPYC)."]}}